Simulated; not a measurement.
{"formula": "CsSi3O6(OH)", "space_group": "P2_12_12_1", "property": "relaxed structure and formation energy", "method": {"name": "r²SCAN", "program": "dft", "known_error": "On oxides and halides in our tests, it missed measured formation enthalpies by 0.07 eV per atom and volumes by 1% on average. Its competing phases and elements may have used one too. Put on one zero, their energies agreed within 0.13 meV per atom in nine of ten, but about one magnetic run in fifty ended in another state."}, "notes": ["The hull is built from a list of measured and predicted phases of these elements, in the same method. Most of those were relaxed by a learned potential and then loosely by DFT, which in a few left the potential's cell as it was.", "A label such as Si1 counts that element's sites, in the structure's order.", "Our list of phases has no other structure of this formula, so none was compared.", "The gap in r²SCAN is typically 20 to 30% too narrow, by our tests."], "values": {"formation_energy_eV_per_atom": -2.695, "energy_above_hull_meV_per_atom": 0, "cohesive_energy_eV_per_atom": 5.77, "band_gap_eV": 5.56, "gap_is_direct": false, "least_direct_gap_eV": 5.6, "density_g_per_cm3": 3.04, "volume_Å3_per_atom": 15.02, "magnetic_order": "none", "dimensions_of_bonding": 3, "is_polar": false, "nearest_neighbours_Å": {"H–O": 1.06, "Si–O": 1.57, "Cs–O": 3.02}, "neighbours": {"Cs": "11 O at 3.02 to 3.92 Å [2 more O at 4.07 to 4.12 Å]", "H": "2 O at 1.06 and 1.41 Å (178° apart)", "Si1, Si2 and Si3": "4 O at 1.57 to 1.65 Å [SiO₄ tetrahedron, angles 105 to 115°]", "O1": "1 H at 1.06 Å, 1 Si at 1.60 Å and 2 Cs at 3.19 and 3.26 Å", "O2": "2 Si at 1.62 and 1.65 Å (145° apart) and 2 Cs at 3.26 and 3.86 Å", "O3, O5 and O7": "2 Si at 1.61 to 1.64 Å (139 to 145° apart) and 1 Cs at 3.24 to 3.61 Å", "O4": "1 H at 1.41 Å, 1 Si at 1.57 Å and 3 Cs (1 at 3.02, 1 at 3.52 and 1 at 3.63 Å)", "O6": "2 Si at 1.62 and 1.65 Å (135° apart)"}, "shortest_distances_of_other_pairs_Å": {"Si–Si": 3.02, "Cs–Si": 3.97}, "lowest_mixture_of_other_formulas": [{"formula": "CsHSi2O5", "space_group": "Pnma", "share_of_atoms": 0.75, "formation_energy_eV_per_atom": -2.586, "structure_is_from": "the Materials Project"}, {"formula": "SiO2", "space_group": "P3_221", "share_of_atoms": 0.25, "formation_energy_eV_per_atom": -3.021, "structure_is_from": "the Materials Project"}], "energy_above_that_mixture_meV_per_atom": 0}, "measured": ["Measured at an unlisted temperature: a = 4.912 Å, b = 10.317 Å and c = 14.107 Å (Wang et al., Journal of Solid State Chemistry 177, 2499, 2004; COD 1536214). The relaxed volume is 0.8% larger. In the measured cell, the relaxed fractional coordinates put every atom but H within 0.03 Å of its measured place, and every H within 0.20 Å. A measured place of H is often rough, above all where it was found with X-rays, which hardly see H and put it too near the atom that it is bonded to.", "Measured: volume 14.89 Å³/atom (diffraction)."], "structure": {"cell": {"a": 4.92, "b": 10.367, "c": 14.135}, "sites": [["Cs", "4a", 0.0335, 0.0838, 0.2477], ["H", "4a", 0.0287, 0.6978, 0.7886], ["Si", "4a", 0.0197, 0.9165, 0.5089], ["Si", "4a", 0.0248, 0.6482, 0.6079], ["Si", "4a", 0.1099, 0.2045, 0.556], ["O", "4a", 0.0235, 0.2629, 0.6565], ["O", "4a", 0.0554, 0.8038, 0.5869], ["O", "4a", 0.0828, 0.7497, 0.0311], ["O", "4a", 0.101, 0.6156, 0.7129], ["O", "4a", 0.1065, 0.0476, 0.562], ["O", "4a", 0.2088, 0.5739, 0.5274], ["O", "4a", 0.2092, 0.8901, 0.4173]], "relaxed_in": "r²SCAN", "before_relaxation": {"source": "a measured one from the Crystallography Open Database", "space_group": "P2_12_12_1", "cell": {"a": 4.912, "b": 10.317, "c": 14.107}, "sites": [["Cs", "4a", 0.0308, 0.0848, 0.2471], ["H", "4a", 0.032, 0.703, 0.802], ["Si", "4a", 0.0172, 0.9171, 0.5089], ["Si", "4a", 0.0221, 0.6488, 0.607], ["Si", "4a", 0.1077, 0.2055, 0.5564], ["O", "4a", 0.0236, 0.2634, 0.6569], ["O", "4a", 0.0529, 0.8039, 0.586], ["O", "4a", 0.0855, 0.7507, 0.0305], ["O", "4a", 0.0982, 0.6163, 0.7121], ["O", "4a", 0.1018, 0.0479, 0.5614], ["O", "4a", 0.2084, 0.5745, 0.5284], ["O", "4a", 0.2079, 0.89, 0.4179]]}}, "notes_on_the_results": {"notes": ["DFT reaches this structure both by itself and after a learned potential has taken the relaxation's first steps. No distortion of lower symmetry was looked for, except any that an order of spins or orbitals brings, so the crystal may be unstable against one.", "The formation energy is relative to bcc Cs, H₂ molecules, diamond Si and O₂ molecules.", "The relaxed crystal is itself among the listed phases, one from the Materials Project, and the Materials Project or the COD lists a sample in its space group.", "No moments survive from a start with parallel spins.", "The band gap is indirect, from the zone-boundary point k = (0.5, 0, 0.5) to Γ. The least direct gap lies at Γ. Here k is in the reciprocal axes of the conventional cell."]}, "run_times": {"relaxation_and_ground_state": ["The learned potential PET-MAD, first guess at the structure, which DFT may not use (48 atoms): 26 s on 4 vCPUs (AMD EPYC).", "r²SCAN single point, 3 runs (48 atoms): from 24 s (16 k-points, spin-polarised) to 52 s (60 k-points) on 16 vCPUs (AMD EPYC), summing to 1.8 min.", "r²SCAN relaxation, 2 runs (48 atoms): 28 s (8 k-points, 9 steps) and 45 s (16 k-points, 8 steps) on 16 vCPUs (AMD EPYC).", "r²SCAN single point with band energies, 2 runs (48 atoms, 16 k-points): 21 s (bands at 9 k-points) and 46 s (bands at 37 k-points) on 16 vCPUs (AMD EPYC).", "Together these used 68 vCPU-minutes."]}}